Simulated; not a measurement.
{"formula": "Fe3Ni4Al", "space_group": "I4/mmm", "property": "Bader charges", "method": {"name": "r²SCAN, with Bader's analysis of the density", "program": "our DFT code", "known_error": "In our tests on over 100 crystals, our DFT code's and VASP's mean charges of an element differed by 0.01 e in the median, and by about 0.3 e at most, in perchlorates, where our DFT code's match a calculation with all the electrons."}, "notes": ["Sites are numbered by element in the order of the structure's list, and are given only where an element's atoms differ by 0.05 e or more.", "A Bader charge is not an oxidation state: in a salt it's usually smaller, and in an alloy it also counts how the atoms share the space.", "Our own script averages the atoms' charges, and gives any maximum of the density on a bond between two like atoms of a non-metal or metalloid to those atoms.", "Electrons between the atoms, as in an electride, count as an atom's unless the density has a maximum there.", "The remaining notes are on the crystal's structure and ground state.", "r²SCAN puts the magnetic metals Cr, Fe and Co too low in energy beside many of their compounds, so one that has been made can seem unstable, most of all where that element is among its competing phases.", "r²SCAN can give a metal moments that are too large, or that the real one lacks, and can choose the wrong order."], "structure": {"cell": {"a": 3.636, "c": 13.785}, "sites": [["Fe", "2a", 0, 0, 0], ["Fe", "4e", 0, 0, 0.2519], ["Ni", "8g", 0, 0.5, 0.1233], ["Al", "2b", 0, 0, 0.5]], "relaxed_in": "r²SCAN", "starting_structure": "a calculated one from the Alexandria database"}, "values": {"mean_charges_e": {"Fe": 0.24, "Ni": -0.66, "Al": 1.91}, "charges_of_unlike_sites_e": {"Fe1": 0.05, "Fe2": 0.34}, "mean_basin_volumes_Å3": {"Fe": 11.2, "Ni": 13.0, "Al": 5.4}}, "ground_state": {"method": "r²SCAN", "program": "our DFT code", "energy_above_hull_meV_per_atom": 39, "magnetic_order": "ferromagnetic"}, "run_times": {"this_property": ["Our DFT code, r²SCAN single point with Bader charges (8 atoms, 1,125 k-points, spin-polarised): 85 s on 4 vCPUs (AMD EPYC)."]}}